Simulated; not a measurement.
{"formula": "VP2O7", "space_group": "Fdd2", "property": "band gap and magnetic moments under pressure", "method": {"name": "r²SCAN+U (U = 1 eV on V), from cells of slightly less and more volume with the shape and atoms relaxed, at 0 K", "program": "dft", "known_error": "In our tests of r²SCAN on nine mostly stiff crystals without moments, the gap's dE/d ln V was on average 1.0 eV from the measured one and its dE/dP 7 meV per GPa, though a soft crystal's error per GPa can be many times that, and those tests say nothing of a magnet's slopes."}, "notes": ["The remaining notes are on the crystal's structure and ground state.", "r²SCAN+U can choose the wrong magnetic order, or give one to a crystal that really has none.", "A U can give moments to a compound with one d electron that really has none, as it does the metal SrVO₃, and VO₂, whose ions really pair."], "caution": "The crystal's structure or ground state is in some doubt; see the notes after the results.", "structure": {"cell": {"a": 15.522, "b": 15.589, "c": 4.246}, "sites": [["V", "8a", 0, 0, 0], ["P", "16b", 0.0448, 0.2055, 0.2258], ["O", "8a", 0, 0, 0.6271], ["O", "16b", 0.029, 0.1222, 0.07], ["O", "16b", 0.0292, 0.2816, 0.9807], ["O", "16b", 0.1201, 0.4721, 0.6254]], "relaxed_in": "r²SCAN+U (U = 1 eV on V)", "starting_structure": "a calculated one from the Open Quantum Materials Database"}, "values": {"gap_slope_with_pressure_meV_per_GPa": -74.7, "gap_slope_with_log_volume_eV": 3.23, "least_direct_gap_slope_with_log_volume_eV": 3.2, "log_moment_slope_with_log_volume": 0.1, "hydrostatic_bulk_modulus_GPa": 43.2}, "ground_state": {"method": "r²SCAN+U", "program": "dft", "energy_above_hull_meV_per_atom": 28, "band_gap_eV": 2.55, "magnetic_order": "antiferromagnetic"}, "notes_on_the_results": {"notes": ["With 2% less and more volume (steps of 0.02 in ln V), and the shape and atoms relaxed, in the same magnetic order, the pressure changes by +0.91 and −0.82 GPa, which is a bulk modulus of 43.2 GPa. Each 1% of volume changes a by 0.23%, b by 0.12% and c by 0.65%.", "The r²SCAN+U gap changes by −67 meV when squeezed and by +62 meV when stretched, so dE/d ln V is 3.23 eV and dE/dP is −74.7 meV per GPa.", "The least direct gap changes by −67 meV when squeezed and by +61 meV when stretched, so its dE/d ln V is 3.20 eV and its dE/dP is −74.1 meV per GPa.", "The integral of the spin density's size, which is 0.14 μB per atom, changes by −0.21% when squeezed and by +0.20% when stretched, so d ln m/d ln V is 0.10.", "The remaining notes are on the crystal's structure and ground state.", "The crystal lies 28 meV per atom above another structure of this formula, one from Alexandria in space group P-1."]}, "run_times": {"this_property": ["r²SCAN+U relaxation in a fixed cell, 6 runs (20 atoms, 160 k-points, spin-polarised): from 41 s (2 steps) to 81 s (6 steps) on 16 vCPUs (AMD EPYC), summing to 6.6 min.", "r²SCAN+U single point with band energies, 3 runs (20 atoms, 160 k-points, spin-polarised): from 32 s (bands at 60 k-points) to 45 s (bands at 59 k-points) on 16 vCPUs (AMD EPYC), summing to 2.0 min.", "Together these used 2.3 vCPU-hours."]}}